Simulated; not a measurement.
{"formula": "Y2Ni3AuGe4", "space_group": "P-4m2", "property": "electric field gradients and quadrupole couplings", "method": {"name": "r²SCAN", "program": "our DFT code", "known_error": "These runs use's own PAW data, which differ from the ground state's."}, "notes": ["The gradients are for atoms at rest. Vzz is the tensor's principal value of largest size. A coupling is the size of eQVzz/h, for the isotope's tabulated quadrupole moment Q (Stone, IAEA, INDC(NDS)-0833, 2021). A site's number counts its element's sites in the structure's order.", "Spin–orbit coupling is left out, which can move the gradients at and beside Au. In our tests it moved some heavy elements' by next to nothing, and Bi's in Bi₂Se₃ by over half."], "caution": "Some of these results are doubtful; see the notes after them.", "values": {"sites": {"Y": {"Vzz_1e21_V_per_m2": 1.83, "asymmetry": 0.4}, "Ni1": {"Vzz_1e21_V_per_m2": 0.36, "asymmetry": 0.0, "isotope": "61Ni", "quadrupole_coupling_size_MHz": 1.41, "highest_NQR_line_MHz": 0.705}, "Ni2": {"Vzz_1e21_V_per_m2": -1.18, "asymmetry": 0.17, "isotope": "61Ni", "quadrupole_coupling_size_MHz": 4.62, "highest_NQR_line_MHz": 2.32}, "Au": {"Vzz_1e21_V_per_m2": -3.18, "asymmetry": 0.0, "Vzz_axis": "along c", "isotope": "197Au", "quadrupole_coupling_size_MHz": 42.0, "highest_NQR_line_MHz": 21.0}, "Ge1": {"Vzz_1e21_V_per_m2": -7.47, "asymmetry": 0.0, "isotope": "73Ge", "quadrupole_coupling_size_MHz": 35.4, "highest_NQR_line_MHz": 5.9}, "Ge2": {"Vzz_1e21_V_per_m2": -7.86, "asymmetry": 0.0, "isotope": "73Ge", "quadrupole_coupling_size_MHz": 37.3, "highest_NQR_line_MHz": 6.21}, "Ge3": {"Vzz_1e21_V_per_m2": 2.43, "asymmetry": 0.03, "isotope": "73Ge", "quadrupole_coupling_size_MHz": 11.5, "highest_NQR_line_MHz": 1.92}}}, "structure": {"cell": {"a": 4.116, "c": 9.805}, "sites": [["Y", "2g", 0, 0.5, 0.2576], ["Ni", "1a", 0, 0, 0], ["Ni", "2g", 0, 0.5, 0.6167], ["Au", "1b", 0.5, 0.5, 0], ["Ge", "1c", 0.5, 0.5, 0.5], ["Ge", "1d", 0, 0, 0.5], ["Ge", "2g", 0, 0.5, 0.8511]], "relaxed_in": "r²SCAN", "starting_structure": "a calculated one from the Alexandria database"}, "ground_state": {"method": "r²SCAN", "program": "our DFT code", "energy_above_hull_meV_per_atom": 19, "magnetic_order": "none"}, "notes_on_the_results": {"notes": ["By Löwdin's projections in our DFT code, Au's d orbitals hold 9.54 electrons, and dxy + dx²−y² − (dxz + dyz)/2 − dz² is +0.03, with z along the axis of Vzz. These counts move charge from anions to cations, so they compare only between sites with like neighbours, and to about 0.03 electron. A positive imbalance makes Vzz more positive, but uneven p orbitals, which aren't counted, often outweigh it.", "The gradient at Au is less sure than the known error says. Those of linear gold(I) were 11 to 38% too small, and those of square-planar gold(III) up to 1.9 mm/s off, most of all where the measured one is near zero.", "The gradient at Ni1 and Ni2 is less sure than the known error says. In our repeats of gradients over 0.3 × 10²¹ V/m² that passed our other checks, our DFT code's and VASP's sizes differed by over a quarter at 17 of 48 sites of Ni, against 4% of the sites of most other elements.", "At Y, Ni1, Ni2, Ge1, Ge2 and Ge3, a coarser mesh of k-points may change the gradient by up to a quarter, or by 0.04 × 10²¹ V/m² where it is small."]}, "run_times": {"this_property": ["Our DFT code, r²SCAN single point with electric field gradients (10 atoms, 2,352 k-points): 3.4 min on 4 vCPUs (Intel Xeon).", "Our DFT code, r²SCAN single point with electric field gradients on a coarser k-mesh as a check (10 atoms, 1,152 k-points): 58 s on 4 vCPUs (Intel Xeon).", "Our DFT code, r²SCAN single point (10 atoms, 576 k-points): 57 s on 4 vCPUs (AMD EPYC).", "Together these used 21 vCPU-minutes."]}}